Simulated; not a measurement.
{"formula": "SmPdIn", "space_group": "P-62m", "property": "electron–phonon coupling and superconductivity", "method": {"name": "Harmonic phonons and their coupling to the electrons by linear response in r²SCAN, without spin–orbit coupling, and then the isotropic Eliashberg equations, with an assumed μ* of 0.13, the conventional value (arXiv:cond-mat/9604124), which we take at the phonons' root mean square energy", "program": "our DFT code", "known_error": "In our tests on 39 superconductors it gave 0.3 to 5.5 times the measured transition temperature, and typically 1.3 times, on 20 its λ was typically 1.5 times the value inferred from experiment, and a few metals that hardly superconduct, or don't, got transitions of up to 12 K, but no crystal in those tests has 4f moments."}, "notes": ["The mesh of phonons stands for a supercell 12 Å wide. The electrons' smearing of 0.4 eV, with which the phonons were calculated, can hide a weak charge-density wave. For the sums over the Fermi surface, the phonons and their coupling were interpolated onto a much denser mesh.", "Our own script gets the gap at 0 K, which is Δ and not 2Δ, from the isotropic transition by Mitrović's fit, the coherence length from that gap, and the penetration depth from λ and the plasma energy, as means over directions for a crystal without defects.", "The remaining notes are on the crystal's structure and ground state.", "Sm is calculated as trivalent, with its 4f electrons held in the core, so their moment and levels are left out. Its PAW file is pslibrary's, regenerated with an added f projector that was set by agreement with VASP."], "caution": "Some of these results are doubtful; see the notes after them.", "structure": {"cell": {"a": 7.754, "c": 3.892}, "sites": [["Sm", "3f", 0.4101, 0, 0], ["Pd", "1a", 0, 0, 0], ["Pd", "2d", "1/3", "2/3", 0.5], ["In", "3g", 0.7443, 0, 0.5]], "relaxed_in": "r²SCAN", "starting_structure": "a calculated one from the Materials Project"}, "values": {"electron_phonon_coupling_lambda": 1.1, "lambda_by_the_element_that_moves": {"Sm": 0.42, "Pd": 0.34, "In": 0.34}, "three_lowest_branches_share_of_lambda_percent": 25, "most_strongly_coupled_share_of_the_zone_that_gives_half_of_lambda_percent": 34, "superconducting_temperature_without_4f_moments_K": 7.9, "superconducting_temperature_at_other_mu_star_without_4f_moments_K": {"0.10": 9.4, "0.16": 6.6}, "superconducting_temperature_anisotropic_without_4f_moments_K": 10, "superconducting_temperature_by_mcmillans_formula_without_4f_moments_K": 7.9, "superconducting_temperature_by_allen_and_dynes_formula_without_4f_moments_K": 8.4, "superconducting_gap_without_4f_moments_meV": 1.4, "gap_spread_without_4f_moments_percent": 40, "london_penetration_depth_without_4f_moments_nm": 81, "coherence_length_without_4f_moments_nm": 21, "sommerfeld_coefficient_with_phonon_enhancement_mJ_per_K2_per_mol_of_formula_units": 19, "states_of_both_spins_at_fermi_level_per_eV_per_atom": 1.29, "plasma_energy_eV": 3.5, "root_mean_square_fermi_speed_1e6_m_per_s": 0.29, "coupling_weighted_logarithmic_mean_phonon_energy_meV": 9.7, "coupling_weighted_root_mean_square_phonon_energy_meV": 11, "lambda_times_mean_square_phonon_energy_meV2": 140, "phonon_energy_below_which_half_of_lambda_lies_meV": 10, "highest_phonon_energy_meV": 22}, "ground_state": {"method": "r²SCAN", "program": "our DFT code", "energy_above_hull_meV_per_atom": 0, "magnetic_order_without_4f_moments": "none"}, "notes_on_the_results": {"notes": ["The density of states is averaged over much less than 0.1 eV, and a mean over that range differs from it.", "The anisotropic transition temperature is from equations that let the gap vary over the Fermi surface, and follow the density of states away from the Fermi level. At a quarter of that temperature, the middle 90% of the states at the Fermi level have gaps of 1.26 to 1.94 meV, a spread of 40% of their mean.", "With an eighth of the points on the mesh for the Fermi surface, λ comes out 2% lower, and the transition 0.3 K lower. The density of states on the mesh for the Fermi surface is 6% below the converged one, so λ is probably about as much too low. The figure that is given for the states at the Fermi level is the converged one, and not the mesh's. The phonons' own mesh wasn't refined. At q = (0, 0, 0.5) and q = (0.5, 0, 0.5) in the reciprocal axes of the cell that is given, where a distortion would double the primitive cell, the phonons are merely interpolated, so an instability there could be missed.", "The Fermi level lies on a narrow peak, where the density of states is 97% above its mean over about 0.2 eV either way. The smeared phonons don't feel that peak, and scattering would wash it out, so λ may be too high. Spin fluctuations are left out, and if they are strong here they would lower the transition, or remove it. The 4f moments of Sm, which would break the pairs and could remove any transition, are left out.", "The remaining notes are on the crystal's structure and ground state.", "Learned potentials relaxed some other structures of this formula and put them higher, and DFT didn't calculate them, so one may still be lower."]}, "run_times": {"this_property": ["Our DFT code, r²SCAN single point, 2 runs (9 atoms): 11 s (54 k-points) and 57 s (637 k-points) on 4 vCPUs (Intel Xeon).", "Our DFT code, r²SCAN relaxation (9 atoms, 250 k-points, 6 steps): 78 s on 4 vCPUs (Intel Xeon).", "Our DFT code, r²SCAN relaxation (9 atoms, 637 k-points, 7 steps): 37 s on 16 vCPUs (Intel Xeon).", "Our DFT code, r²SCAN DFPT electron–phonon coupling with its ground state, Boltzmann resistivity and Eliashberg equations (9 atoms, 324 k-points, 12-point q-mesh, 6,144-point fine k- and q-mesh): 20 min on 60 vCPUs (Intel Xeon).", "Together these used 20 vCPU-hours."]}}